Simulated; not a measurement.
{"formula": "Ag3Bi2GeTe6", "space_group": "C2/m", "property": "orbital make-up of the electronic states", "method": {"name": "r²SCAN+rVV10, with Löwdin's projections of the states", "program": "our DFT code", "known_error": "In our tests on 61 crystals, our DFT code and VASP agreed within 0.05 eV on a centre and 1 point on a share nine times in ten, but another choice of orbitals often changes a share by 10 to 60% of itself, and typically moves a centre by 0.1 eV, or by 0.3 for an early metal's d and 0.7 for a metal's p."}, "notes": ["Our DFT code projects the states on free atoms' orbitals, made orthogonal by Löwdin's method, and our own script averages over energy, so counts and shares are approximate.", "A shell's centre is the mean energy of the middle 80% of its filled states, over all its element's atoms, and its marks are the means around their 10% and 90% points. Its count includes its share of the bonds, so a formally empty shell has one too.", "Energies are from the Fermi level, and states are counted down to −12 eV, or −17 for Bi 6s, Bi 6p, Ge 4s, Ge 4p, Te 5s and Te 5p. A shell may have gaps between its marks, so its centre is a mean and needn't be a level. Weight in a distant band can pull a mark far out, and the centre too.", "Densities of states are of both spins, and are converged to about 5%, except beside narrow peaks and in dips. Those at the Fermi level are averaged over about 0.1 eV, so beside a steep edge they take in its tail.", "The rest of the states lies in shells that aren't named, such as most elements' outer s, or in no orbital, as between the atoms. Most metals' empty p shells aren't projected on, so their neighbours' counts and shares take in part of that weight.", "These states are calculated without spin–orbit coupling, which would split Bi 6p and Te 5p."], "structure": {"cell": {"a": 18.572, "b": 4.296, "c": 8.519, "beta": 102.3}, "sites": [["Ag", "2a", 0, 0, 0], ["Ag", "4i", 0.3294, 0, 0.6662], ["Bi", "4i", 0.3366, 0, 0.1719], ["Ge", "2c", 0, 0, 0.5], ["Te", "4i", 0.1602, 0, 0.094], ["Te", "4i", 0.1645, 0, 0.5668], ["Te", "4i", 0.4955, 0, 0.7435]], "relaxed_in": "r²SCAN+rVV10", "starting_structure": "a calculated one from the Alexandria database"}, "values": {"filled_shells": {"Ag 4d": {"electrons_per_atom": 9.9, "centre_eV": -4.22, "lower_mark_eV": -4.9, "upper_mark_eV": -2.9}, "Bi 6s": {"electrons_per_atom": 1.9, "centre_eV": -10.96, "lower_mark_eV": -13.1, "upper_mark_eV": -4.9}, "Bi 6p": {"electrons_per_atom": 2.6, "centre_eV": null, "lower_mark_eV": null, "upper_mark_eV": -1.3}, "Ge 4s": {"electrons_per_atom": 1.8, "centre_eV": -7.47, "lower_mark_eV": -11.1, "upper_mark_eV": -1.7}, "Ge 4p": {"electrons_per_atom": 2.2, "centre_eV": null, "lower_mark_eV": null, "upper_mark_eV": -1.2}, "Te 5s": {"electrons_per_atom": 1.8, "centre_eV": -11.15, "lower_mark_eV": -12.5, "upper_mark_eV": -6.9}, "Te 5p": {"electrons_per_atom": 4.4, "centre_eV": -2.74, "lower_mark_eV": -5.5, "upper_mark_eV": -0.6}}, "states_at_the_fermi_level_per_eV_per_atom": 0.27, "mean_states_per_eV_per_atom_in_ranges_from_the_fermi_level": {"−1.5 to 0 eV": 0.59, "−0.3 to 0 eV": 0.4, "0 to 0.3 eV": 0.25, "0 to 1.5 eV": 0.21}, "shares_at_the_fermi_level_percent": {"Te 5p": 71, "Ag 4d": 8, "Ge 4s": 7, "Bi 6s": 4, "Bi 6p": 4, "Ge 4p": 2, "Te 5s": 1, "the rest": 3}, "states_at_the_fermi_level_per_eV_per_atom_of_its_element": {"Ag 4d": 0.09, "Bi 6s": 0.063, "Bi 6p": 0.06, "Ge 4s": 0.22, "Ge 4p": 0.053, "Te 5s": 0.007, "Te 5p": 0.38}}, "ground_state": {"method": "r²SCAN+rVV10", "program": "our DFT code", "energy_above_hull_meV_per_atom": 39, "magnetic_order": "none"}, "notes_on_the_results": {"notes": ["Part of Bi 6p lies far down, among the s bands, which pull its lower mark down to −9.4 eV, and can pull its centre too, which comes out at −3.77 eV, so neither is given as a value.", "Part of Ge 4p lies far down, among the s bands, which pull its lower mark down to −10.3 eV, and can pull its centre too, which comes out at −3.65 eV, so neither is given as a value.", "Within 1.5 eV of the Fermi level the density of states, per eV and atom and averaged over about 0.1 eV, is highest (0.67) at −0.95 eV. Within 1.5 eV of the Fermi level it is lowest (0.060) at +0.45 eV."]}, "run_times": {"this_property": ["Our DFT code, r²SCAN+rVV10 single point with density of states (12 atoms, 405 k-points, 2,048-point k-mesh for the density of states): 2.8 min on 16 vCPUs (Intel Xeon)."]}}